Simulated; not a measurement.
{"formula": "LaCr2CmO6", "space_group": "Pmc2_1", "property": "magnetic ground state among collinear orders", "method": {"name": "r²SCAN+U (U = 1 eV on Cr)", "program": "dft", "known_error": "On oxides and halides with a U in our tests, it told rightly whether a magnet has a net moment or is an antiferromagnet in 158 of 184, missed measured ordered moments by 0.3 μB on average, and gave an order to 10 of 11 that really have none."}, "notes": ["The moments are spins alone, and a site's is that within a sphere whose radius is about 0.4 of its atom's shortest bond.", "The values with spin–orbit coupling rest on a further run, with no atom moved and the spins started along c. All the others leave it out.", "Nearly all the compounds of Cm from which the hull is built are copies of like elements' compounds, so a missing competing phase is likelier than usual.", "In our tests on oxides, the gap in r²SCAN with a U missed measured ones by 0.5 eV on average, and was about as often too wide as too narrow."], "caution": "Some of these results are doubtful; see the notes after them.", "structure": {"cell": {"a": 7.744, "b": 5.456, "c": 5.515}, "sites": [["La", "2a", 0, 0.2428, 0], ["Cr", "4c", 0.253, 0.2484, 0.4661], ["Cm", "2b", 0.5, 0.2602, 0.9205], ["O", "2a", 0, 0.3203, 0.4542], ["O", "2b", 0.5, 0.1651, 0.488], ["O", "4c", 0.2133, 0.0383, 0.7541], ["O", "4c", 0.2961, 0.4631, 0.1799]], "relaxed_in": "r²SCAN+U (U = 1 eV on Cr)", "starting_structure": "a guess, made by putting other elements into another crystal's structure, with its cell estimated from like compounds, by learned potentials and a fit to DFT's volumes"}, "values": {"magnetic_order": "antiferromagnetic", "kind_of_order_is_decided_in_this_method": true, "net_moment_μB_per_formula_unit": 0.0, "site_moments_μB": {"Cr": [2.37, -2.37], "Cm": [6.41, -6.41]}, "with_spin_orbit": {"sizes_of_spin_moments_μB": {"Cr": 2.37, "Cm": 6.23}}, "without_it_on_the_same_k_points": {"sizes_of_spin_moments_μB": {"Cr": 2.37, "Cm": 6.41}}, "list_of_orders": [{"order": "the ground state's order (spins opposed in half of the Cm–Cr pairs at 3.16 Å, half at 3.31 Å, all of the Cm–Cm pairs at 3.81 Å, all of the Cr–Cr pairs at 3.83 Å, all at 3.87 Å, all at 3.90 Å and all at 3.92 Å)", "energy_meV_per_magnetic_atom": -47}, {"order": "spins opposed in all of the Cm–Cr pairs at 3.16 Å, none at 3.31 Å, all of the Cm–Cm pairs at 3.81 Å, none of the Cr–Cr pairs at 3.83 Å, all at 3.87 Å, all at 3.90 Å and all at 3.92 Å", "energy_meV_per_magnetic_atom": -45}, {"order": "spins opposed in half of the Cm–Cr pairs at 3.16 Å, half at 3.31 Å, none of the Cm–Cm pairs at 3.81 Å, all of the Cr–Cr pairs at 3.83 Å, all at 3.87 Å, all at 3.90 Å and all at 3.92 Å", "energy_meV_per_magnetic_atom": -44}, {"order": "Cm opposed to Cr (spins opposed in all of the Cm–Cr pairs at 3.16 Å, all at 3.31 Å, none of the Cm–Cm pairs at 3.81 Å, none of the Cr–Cr pairs at 3.83 Å, none at 3.87 Å, none at 3.90 Å and none at 3.92 Å)", "energy_meV_per_magnetic_atom": -26}, {"order": "parallel spins", "energy_meV_per_magnetic_atom": 0}]}, "ground_state": {"method": "r²SCAN+U", "program": "dft", "energy_above_hull_meV_per_atom": 3}, "notes_on_the_results": {"notes": ["By their coarse meshes of k-points, the list's energies can be several meV off.", "Spins are opposed in half of the Cm–Cr pairs at 3.15 Å and in half at 3.30 Å. The spins form (110) layers 1.2 Å apart, two up and two down. The pairs that O bridges at over 140° are Cr–O–Cr at 3.82 to 3.92 Å (152 to 157°), all opposed.", "This is the lowest state found from 27 collinear starts. The list's distances and energies, per Cr or Cm atom, are from rougher runs with fewer k-points, on the structure relaxed from parallel spins. With the two compared states relaxed and with the full k-points, this state lies 48 meV per Cr or Cm atom below parallel spins. The list leaves out further states, from −41 up."]}}